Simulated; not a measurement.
{"formula": "NiCu4Zn4", "space_group": "I4/mmm", "property": "electric field gradients and quadrupole couplings", "method": {"name": "r²SCAN", "program": "our DFT code", "known_error": "In our tests on 74 crystals, 83 quadrupole couplings of various elements lay typically 10% from the measured ones, and within 25% four times in five, though small ones can be far off."}, "notes": ["The gradients are for atoms at rest. Vzz is the tensor's principal value of largest size. A coupling is the size of eQVzz/h, for the isotope's tabulated quadrupole moment Q (Stone, IAEA, INDC(NDS)-0833, 2021).", "The gradient at Ni is less sure than the known error says. In our repeats of gradients over 0.3 × 10²¹ V/m² that passed our other checks, our DFT code's and VASP's sizes differed by over a quarter at 17 of 48 sites of Ni and 12 of 44 of Ir, against 4% of all others."], "caution": "Some of these results are doubtful; see the notes after them.", "values": {"sites": {"Ni": {"Vzz_1e21_V_per_m2": 1.96, "asymmetry": 0.0, "isotope": "61Ni", "quadrupole_coupling_size_MHz": 7.67, "highest_NQR_line_MHz": 3.84}, "Cu": {"Vzz_1e21_V_per_m2": -1.98, "asymmetry": 0.55, "Vzz_axis": "at right angles to c (along its bonds to Cu and Ni)", "isotope": "63Cu", "quadrupole_coupling_size_MHz": 10.6, "highest_NQR_line_MHz": 5.53}, "Zn": {"Vzz_1e21_V_per_m2": -0.78, "asymmetry": 0.19, "isotope": "67Zn", "quadrupole_coupling_size_MHz": 2.31, "highest_NQR_line_MHz": 0.688}}}, "structure": {"cell": {"a": 7.814, "c": 3.582}, "sites": [["Ni", "2a", 0, 0, 0], ["Cu", "8i", 0.3349, 0, 0], ["Zn", "8h", 0.3353, 0.3353, 0]], "relaxed_in": "r²SCAN", "starting_structure": "a calculated one from the Alexandria database"}, "ground_state": {"method": "r²SCAN", "program": "our DFT code", "energy_above_hull_meV_per_atom": 30, "magnetic_order": "none"}, "notes_on_the_results": {"notes": ["By Löwdin's projections, Cu's d orbitals hold 9.81 electrons, and dxy + dx²−y² − (dxz + dyz)/2 − dz² is 0.00, with z along the axis of Vzz. These counts move charge from anions to cations, so they compare only between sites with like neighbours, and to about 0.03 electron. A positive imbalance makes Vzz more positive, but uneven p orbitals, which aren't counted, often outweigh it.", "At Ni and Zn, a coarser mesh of k-points may change the gradient by up to a quarter, or by 0.04 × 10²¹ V/m² where it is small."]}, "run_times": {"this_property": ["Our DFT code, r²SCAN single point with electric field gradients, 2 runs (9 atoms): 13 s (2,187 k-points) and 26 s (3,993 k-points) on 16 vCPUs (AMD EPYC).", "Our DFT code, r²SCAN single point (9 atoms, 1,029 k-points): 30 s on 4 vCPUs (AMD EPYC).", "Together these used 12 vCPU-minutes."]}}